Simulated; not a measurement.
{"formula": "C13H12O4", "space_group": "P2_1", "property": "Bader charges", "method": {"name": "r²SCAN+rVV10, with Bader's analysis of the density", "program": "our DFT code", "known_error": "In our tests on over 100 crystals, our DFT code's and VASP's mean charges of an element differed by 0.01 e in the median, and by about 0.3 e at most, in perchlorates, where our DFT code's match a calculation with all the electrons."}, "notes": ["Sites are numbered by element in the order of the structure's list, and are given only where an element's atoms differ by 0.05 e or more.", "A Bader charge is not an oxidation state: in a salt it's usually smaller, and in an alloy it also counts how the atoms share the space.", "Our own script averages the atoms' charges, and gives any maximum of the density on a bond between two like atoms of a non-metal or metalloid to those atoms.", "The remaining notes are on the crystal's structure and ground state.", "In a crystal of molecules, the gap in r²SCAN+rVV10 was typically 35 to 45% narrower than by G₀W₀ in our tests."], "structure": {"cell": {"a": 9.63, "b": 4.61, "c": 11.672, "beta": 99.41}, "sites": [["C", "2a", 0.0516, -0.0201, 0.2902], ["C", "2a", 0.116, 0.1541, 0.3968], ["C", "2a", 0.163, 1, 0.0476], ["C", "2a", 0.1818, 0.8387, 0.2533], ["C", "2a", 0.2086, 0.1575, 0.9595], ["C", "2a", 0.2387, 0.0059, 0.1603], ["C", "2a", 0.2417, 0.9719, 0.4493], ["C", "2a", 0.2791, 0.8086, 0.6383], ["C", "2a", 0.331, 0.3231, 0.983], ["C", "2a", 0.3623, 0.1669, 0.1829], ["C", "2a", 0.3575, 0.1407, 0.5208], ["C", "2a", 0.3758, 0.0528, 0.6309], ["C", "2a", 0.4082, 0.3249, 0.0945], ["H", "2a", -0.0022, 0.1214, 0.2216], ["H", "2a", 0.0437, 0.1942, 0.4574], ["H", "2a", 0.0679, 0.8697, 0.0289], ["H", "2a", 0.1314, 0.3646, 0.6846], ["H", "2a", 0.1549, 0.3619, 0.3712], ["H", "2a", 0.1567, 0.6172, 0.223], ["H", "2a", 0.1496, 0.1491, 0.872], ["H", "2a", 0.3657, 0.4494, 0.9147], ["H", "2a", 0.4103, 0.3145, 0.4829], ["H", "2a", 0.423, 0.1663, 0.2697], ["H", "2a", 0.4478, 0.1357, 0.7043], ["H", "2a", 0.5054, 0.4474, 0.1118], ["O", "2a", 0.0422, 0.2625, 0.6825], ["O", "2a", 0.2028, 0.7604, 0.5322], ["O", "2a", 0.2652, 0.6593, 0.7212], ["O", "2a", 0.2859, 0.8199, 0.3582]], "relaxed_in": "r²SCAN+rVV10", "starting_structure": "a measured one from the Crystallography Open Database"}, "values": {"mean_charges_e": {"C": 0.25, "H": 0.12, "O": -1.15}, "charges_of_unlike_sites_e": {"C1": 0.54, "C2": -0.01, "C3": -0.06, "C4": 0.45, "C5": -0.05, "C6": -0.04, "C7": 0.95, "C8": 1.61, "C9": -0.04, "C10": -0.05, "C11": -0.06, "C12": -0.03, "C13": -0.04, "H1": 0.05, "H2": 0.11, "H3": 0.05, "H4": 0.61, "H5": 0.06, "H6": 0.06, "H7": 0.08, "H8": 0.08, "H9": 0.11, "H10": 0.04, "H11": 0.13, "H12": 0.06, "O1": -1.17, "O2": -1.11, "O3": -1.23, "O4": -1.11}, "mean_basin_volumes_Å3": {"C": 9.5, "H": 6.0, "O": 15.0}}, "ground_state": {"method": "r²SCAN+rVV10", "program": "our DFT code", "energy_above_hull_meV_per_atom": 225, "magnetic_order": "none"}, "notes_on_the_results": {"notes": ["The remaining notes are on the crystal's structure and ground state.", "Its volume ends 8% smaller than in the measured structure from which it began. The calculation leaves out thermal and zero-point expansion."]}, "run_times": {"this_property": ["Our DFT code, r²SCAN+rVV10 single point with Bader charges (58 atoms, 84 k-points): 29 s on 16 vCPUs (AMD EPYC)."]}}